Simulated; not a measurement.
{"formula": "Li5NpS6", "space_group": "C2/m", "property": "magnetic ground state among collinear orders", "method": {"name": "r²SCAN", "program": "dft", "known_error": "On compounds of Ce, Yb and the actinides in our tests, it told rightly whether a magnet has a net moment or is an antiferromagnet in 29 of 41, and gave moments to 30 of 43 that have no magnetic order."}, "notes": ["The moments are spins alone, and a site's is that within a sphere whose radius is about 0.4 of its atom's shortest bond.", "A label such as S1 counts that element's sites, in the structure's order.", "A partly filled 5f shell has several states in r²SCAN, and a calculation can end in one that is up to 0.1 eV per atom above the lowest, with another gap and another ranking of the magnetic orders.", "The moments on neptunium are the spins alone, without the orbital moment, which opposes the spin and is usually as large or larger. The real moments on neptunium, and their order, may be quite different, or they may vanish.", "The fillings of the 5f orbitals in these states weren't compared, so some of the difference between them may not be a coupling of the spins."], "caution": "Some of these results are doubtful; see the notes after them.", "structure": {"cell": {"a": 6.43, "b": 11.073, "c": 6.365, "beta": 109.46}, "sites": [["Li", "2a", 0, 0, 0], ["Li", "4g", 0, 0.3354, 0], ["Li", "4h", 0, 0.1674, 0.5], ["Np", "2d", 0, 0.5, 0.5], ["S", "4i", 0.2563, 0, 0.7387], ["S", "8j", 0.2416, 0.3391, 0.7493]], "relaxed_in": "r²SCAN", "starting_structure": "a calculated one from the Alexandria database"}, "values": {"magnetic_order": "antiferromagnetic", "kind_of_order_is_decided_in_this_method": true, "net_moment_μB_per_formula_unit": 0.0, "list_of_orders": [{"order": "parallel spins on Np", "energy_meV_per_magnetic_atom": 0}, {"order": "spins opposed in all of the Np–Np pairs at 6.36 Å, none at 6.40 Å and none at 6.43 Å", "energy_meV_per_magnetic_atom": 23}, {"order": "the ground state's order (spins opposed in none of the Np–Np pairs at 6.36 Å, half at 6.40 Å and all at 6.43 Å)", "energy_meV_per_magnetic_atom": 24}, {"order": "spins opposed in none of the Np–Np pairs at 6.36 Å, all at 6.40 Å and none at 6.43 Å", "energy_meV_per_magnetic_atom": 27}]}, "ground_state": {"method": "r²SCAN", "program": "dft", "energy_above_hull_meV_per_atom": 126}, "notes_on_the_results": {"notes": ["By their coarse meshes of k-points, the list's energies can be several meV off.", "Spins are parallel out to 6.36 Å, and opposed in half of the Np–Np pairs at 6.40 Å and in all at 6.43 Å. The spins form alternating (110) layers, 5.3 Å apart. Only some starts reach its moments, and DFT often gives such a metal moments that the real one lacks, so this one's may not be real.", "This is the lowest state found from 12 collinear starts. The list's distances and energies, per Np, are from rougher runs with fewer k-points, on one structure close to the final one. With the full k-points, this state lies 59 meV per Np below the state whose large Np spins are parallel.", "In its magnetic order, a distortion strains the crystal by up to 0.2%, which is averaged out in the structure that is given.", "The ground state's Fermi level lies about 0.2 eV below a gap of about 1.2 eV, with 2 holes between them for every 24 atoms. r²SCAN puts the filled 5f levels of neptunium too high and the empty ones too low, which can close a gap.", "Its bands and formation energy have no values with spin–orbit coupling, since the further runs for that didn't find the crystal's magnetic state again."]}}